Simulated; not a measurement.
{"formula": "Ba2Hf3O8", "space_group": "C2/m", "property": "point defect", "of": {"defect": "Al on Hf's site", "site": ["Hf", "4h", 0, 0.2616, 0.5]}, "method": {"name": "HSE06 supercell at one k-point, with the atoms held where r²SCAN left them after a search in PBEsol, and corrected for its size", "program": "VASP 6.6.1, with our DFT code for the band gap and the permittivities, and pydefect 0.10.1 for the correction", "known_error": "Only two deep acceptors' levels were checked, which were 0.06 and 0.13 eV deeper than measured; it binds localised holes less deeply than our study in r²SCAN, by up to 2 eV in the widest gaps."}, "notes": ["VASP then ran HSE06 on four of the defect's structures and on the perfect cell, with the atoms held. Those are the states that were stable in r²SCAN or might become so, and the hybrid hasn't tested any other charge. The valence-band top is the perfect cell's highest level, moved by r²SCAN's step from its k-point to the true top, and the gap of 5.7 eV is HSE06's by our DFT code. These values leave out spin–orbit coupling, which hardly changes the ground state's gap.", "This Al has no valence electron left to give once the defect's charge is −1, so at +1 the further holes are on the host's atoms. Only the nearest neighbours are listed, so longer bonds may be left out.", "The remaining notes are on the crystal's structure and ground state.", "The gap in r²SCAN is typically 20 to 30% too narrow, by our tests."], "caution": "Some of these results are doubtful; see the notes after them.", "structure": {"cell": {"a": 12.556, "b": 6.561, "c": 5.521, "beta": 110.33}, "sites": [["Ba", "4i", 0.2811, 0, 0.8343], ["Hf", "2a", 0, 0, 0], ["Hf", "4h", 0, 0.2616, 0.5], ["O", "4i", 0.0907, 0, 0.402], ["O", "4i", 0.3995, 0, 0.5268], ["O", "8j", 0.0947, 0.2153, 0.8855]], "relaxed_in": "r²SCAN", "starting_structure": "a calculated one from the Alexandria database"}, "values": {"host_band_gap_eV": 5.7, "stable_charges": null, "transition_levels": [{"charges": "+2/+1", "above_valence_band_eV": null, "below_conduction_band_eV": null}, {"charges": "+1/-1", "above_valence_band_eV": null, "below_conduction_band_eV": null}]}, "ground_state": {"method": "r²SCAN", "program": "our DFT code", "energy_above_hull_meV_per_atom": 104, "magnetic_order": "none"}, "notes_on_the_results": {"notes": ["Charges from +3 to −1 were calculated, in a supercell of 65 atoms whose images lie 10.2 Å apart. There, at one mean-value k-point, away from Γ, VASP relaxed 19 defect structures with PBEsol, and then, with r²SCAN, the best at each charge that the defect held. A relaxation stops, often at its first step in the second functional, once it is predicted to gain under 4 meV more in the first or 8 meV in the second, and that gain is counted. One that runs out of steps may have up to 50 meV left. The size correction (after Kumagai and Oba) uses a static permittivity of 11.3 to 19.7 by axis. Of two sites it is on the one that is lowest at a charge of −1, by 0.52 eV in PBEsol. Its other charges were started only there, and on another site its levels may differ.", "The study in r²SCAN has these doubts. The closed shell at a charge of +1 came out unstable beside a stable open one, from whose structure it wasn't started. So a lower form or spin of it may have been missed, and its energy and levels aren't settled. By this method a hole also traps itself in the perfect crystal, by 0.82 eV, so no more than the rest of its depth binds it to the defect. The hybrid ran only on its structures, so a level beside a charge of +1 isn't settled here either.", "As the Fermi level rises through the gap, the defect's charge seems to go from +2 to +1, then −1. (+2/+1) isn't settled, and came out 0.51 eV above the valence-band top and 5.19 eV below the conduction-band bottom. (+1/−1) isn't settled, and came out 0.90 eV above the valence-band top and 4.81 eV below the conduction-band bottom. It takes more than one electron at once (negative U), and there the charge 0 lies 0.13 eV higher.", "Counting from the valence-band top, the study from r²SCAN's energies, in the same gap, has (+2/0) unsettled at 0.56 eV; (0/−1) at 1.13 eV. That study's energy at a charge of 0 isn't plain r²SCAN's, whose self-interaction tends to spread a carrier. The trapped hole's energy is taken from its orbital, as calculated in the same structure without that carrier. Not all of that study's levels are settled.", "At a charge of −1, it has 4 O at 1.77 to 1.81 Å, where Hf had 6 O at 2.05 to 2.23 Å (of which 2 O are now 3.28 to 3.35 Å away), and lies 0.5 Å off the site, and 2 O atoms have moved 0.7 to 0.8 Å away from the defect's site. At a charge of +1, it has 6 O at 1.89 to 2.00 Å, where Hf had 6 O at 2.05 to 2.23 Å, and lies 0.4 Å off the site, and two O have formed a bond of 1.54 Å. At a charge of +2, with one unpaired electron and 85% of the atoms' spin on three O, it has 5 O at 1.82 to 1.91 Å, where Hf had 6 O at 2.05 to 2.23 Å (of which 1 O is now 2.79 Å away), and lies 0.6 Å off the site, and one O atom has moved 1.5 Å off its site, and two O have formed a bond of 1.42 Å.", "At a charge of +2, HSE06 leaves a force of 1.6 eV/Å, net of any in the perfect cell, on an atom, so that state might gain up to some tenths of an eV by relaxing. With self-interaction taken out, the study in r²SCAN traps a hole 1.13 eV from the valence-band top, at a charge of 0. Methods can differ by half an eV or more on such a carrier, even on one structure.", "HSE06 often makes so wide a gap too narrow, by a few tenths of an eV or, in the widest, by over 2 eV, so levels may lie further from one edge or both than is given, and one just inside the true gap may be missed."]}, "run_times": {"this_property": ["Our DFT code, r²SCAN single point (13 atoms, 48 k-points): 9 s on 4 vCPUs (Intel Xeon Platinum 8375C).", "Our DFT code, HSE06 single point with band energies (13 atoms, 30 k-points, bands at 5 k-points): 1.7 min on 16 vCPUs (Intel Xeon).", "Our DFT code, r²SCAN single point with band energies (13 atoms, 100 k-points, bands at 4 k-points): 18 s on 4 vCPUs (Intel Xeon).", "Our DFT code, r²SCAN DFPT Γ-point phonons, permittivity and Born charges with their ground state (13 atoms, 48 k-points, further k-points of its own for the field's response): 4 s on one H100 GPU.", "pydefect, finite-size charge corrections, 32 runs: 2 to 3 s each on 4 vCPUs, summing to 75 s.", "Its runs, timed or not, include those on the perfect crystal, and the semilocal search for the defect's structures."]}}